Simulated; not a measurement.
{"formula": "Mg2TaN3", "space_group": "C2/m", "property": "Seebeck coefficient against doping and temperature", "of": {"carriers": "holes"}, "method": {"name": "Boltzmann equation at a constant relaxation time, on r²SCAN's bands with spin–orbit coupling", "program": "The DFT code and BoltzTraP2 26.3.1"}, "notes": ["BoltzTraP2 interpolated the bands from 456 k-points that symmetry leaves distinct, and misses further points near the edges by about 1 meV.", "Each mass is that of one parabolic band with as many holes and the same conductivity or Seebeck coefficient.", "The values without an axis are for grains of all orientations side by side. In so low a symmetry the axes are the conductivity's principal ones, which are found anew at each doping and temperature.", "While one sign of carrier conducts, the coefficient depends on how the relaxation time changes with energy, and not on its length. The second set of values has scattering in proportion to the density of states, which in doped crystals missed measurements by more, nearly always falling short, and sometimes had the wrong sign.", "Doping only moves the Fermi level in the static crystal's bands, which is crude at 10²¹ per cm³. Phonon drag and polarons are left out, and whether the crystal can be so doped or so heated isn't calculated.", "The remaining notes are on the crystal's structure and ground state.", "The gap in r²SCAN is typically 20 to 30% too narrow, by our tests."], "caution": "Some of these results are doubtful; see the notes after them.", "values": {"net_doping_per_cm3": [1e+18, 1e+19, 1e+20, 1e+21], "seebeck_coefficient_microvolt_per_K": {"300 K": [489, 298, 155, 77], "600 K": [654, 458, 276, 133], "900 K": [736, 539, 346, 174]}, "seebeck_coefficient_with_scattering_by_density_of_states_microvolt_per_K": {"300 K": [392, 202, 53, 41], "600 K": [522, 326, 149, 67], "900 K": [609, 413, 225, 95]}, "seebeck_coefficient_by_axis_microvolt_per_K": {"best conducting": {"300 K": [475, 284, 142, 79], "600 K": [636, 440, 259, 136], "900 K": [731, 534, 343, 178]}, "second": {"300 K": [484, 292, 137, 73], "600 K": [637, 441, 262, 129], "900 K": [724, 526, 334, 170]}, "third": {"300 K": [555, 366, 226, 78], "600 K": [713, 515, 321, 135], "900 K": [760, 562, 364, 172]}}, "conductivity_over_relaxation_time_1e18_per_ohm_m_s": {"300 K": [0.034, 0.34, 2.8, 22], "600 K": [0.026, 0.26, 2.5, 22], "900 K": [0.023, 0.23, 2.3, 21]}, "conductivity_over_relaxation_time_by_axis_1e18_per_ohm_m_s": {"best conducting": {"300 K": [0.046, 0.44, 3.6, 24], "600 K": [0.031, 0.3, 2.8, 23], "900 K": [0.025, 0.25, 2.4, 22]}, "second": {"300 K": [0.045, 0.43, 3.4, 22], "600 K": [0.03, 0.3, 2.8, 22], "900 K": [0.025, 0.25, 2.4, 21]}, "third": {"300 K": [0.013, 0.13, 1.5, 21], "600 K": [0.018, 0.18, 1.9, 21], "900 K": [0.019, 0.19, 1.9, 19]}}, "undoped_seebeck_coefficient_microvolt_per_K": {"900 K": -378}, "undoped_seebeck_coefficient_with_scattering_by_density_of_states_microvolt_per_K": {"900 K": -760}, "undoped_seebeck_coefficient_by_axis_microvolt_per_K": {"best conducting": {"900 K": -436}, "second": {"900 K": -523}, "third": {"900 K": 20}}, "undoped_conductivity_over_relaxation_time_1e18_per_ohm_m_s": {"900 K": 0.00056}, "undoped_conductivity_over_relaxation_time_by_axis_1e18_per_ohm_m_s": {"best conducting": {"900 K": 0.00068}, "second": {"900 K": 0.00067}, "third": {"900 K": 0.00034}}, "undoped_carriers_of_each_sign_per_cm3": {"900 K": 7100000000000000.0}, "fermi_level_below_the_valence_band_top_eV": {"300 K": [-0.08, -0.01, 0.07, 0.2], "600 K": [-0.24, -0.12, 0.01, 0.19], "900 K": [-0.43, -0.25, -0.07, 0.15]}, "conductivity_mass_in_electron_masses": {"300 K": [0.82, 0.84, 0.99, 1.3], "600 K": [1.1, 1.1, 1.1, 1.3], "900 K": [1.2, 1.2, 1.2, 1.4]}, "seebeck_mass_in_electron_masses": {"300 K": [0.96, 1.0, 1.4, 2.7], "600 K": [1.7, 1.8, 1.9, 2.6], "900 K": [2.2, 2.2, 2.3, 2.5]}, "highest_power_factor_over_relaxation_time_1e10_W_per_m_K2_s": {"300 K": 13, "600 K": 39, "900 K": 63}, "doping_at_that_power_factor_per_cm3": {"300 K": 1e+21, "600 K": 1e+21, "900 K": 1e+21}, "seebeck_coefficient_at_that_power_factor_microvolt_per_K": {"300 K": 77, "600 K": 133, "900 K": 174}, "with_a_coefficient_of_at_least_100_microvolt_per_K": {"highest_power_factor_over_relaxation_time_1e10_W_per_m_K2_s": {"300 K": 12}, "doping_at_that_power_factor_per_cm3": {"300 K": 5e+20}, "seebeck_coefficient_at_that_power_factor_microvolt_per_K": {"300 K": 100}}, "gap_of_these_bands_eV": 1.51}, "structure": {"cell": {"a": 5.35, "b": 9.251, "c": 5.351, "beta": 109.64}, "sites": [["Mg", "2a", 0, 0, 0], ["Mg", "2d", 0, 0.5, 0.5], ["Mg", "4g", 0, 0.3372, 0], ["Ta", "4h", 0, 0.168, 0.5], ["N", "4i", 0.2308, 0, 0.7377], ["N", "8j", 0.2479, 0.1743, 0.2672]], "relaxed_in": "r²SCAN", "starting_structure": "a guess, made by putting other elements into another crystal's structure, and relaxing or resizing it with learned potentials"}, "ground_state": {"method": "r²SCAN", "program": "dft", "energy_above_hull_meV_per_atom": 0, "magnetic_order": "none"}, "notes_on_the_results": {"notes": ["The bands have a gap of 1.51 eV, against a gap of 1.54 eV without spin–orbit coupling.", "Within 0.3 eV of their top, the valence bands have maxima at Γ (one valley), at Γ (one valley, 0.08 eV lower) and at Γ (one valley, 0.22 eV lower).", "The undoped values hang on the gap, and the coefficient above all on the assumption that electrons and holes have the same relaxation time. At 900 K they hold only for a perfect crystal, since a real one's defects can outnumber so few carriers. At 300 and 600 K the gap is too wide for the sums to give them.", "The highest power factor is sought among the dopings of 10¹⁷ to 10²¹ per cm³ that give the coefficient the carriers' own sign, and leave the Fermi level within 0.5 eV of the gap. At 300, 600 and 900 K it is still rising at one of those limits. At 300 K its coefficient is under 100 μV/K in size, so the carriers' own conduction of heat would leave a poor thermoelectric."], "on_the_method": {"known_error": "In our only tests with gaps over 1 eV in r²SCAN, on three oxides and TiCoSb, whose gaps reach 2.2 eV, it fell short of all 14 measured coefficients, typically by a third."}}, "run_times": {"this_property": ["r²SCAN+SOC single point with band energies, 3 runs (12 atoms, 84 k-points): from 12 s (bands at 86 k-points) to 25 s (bands at 241 k-points) on 16 vCPUs, summing to 59 s.", "BoltzTraP2, band interpolation and Boltzmann transport (12 atoms, 8 bands, 456 irreducible k-points): 8 s on 4 vCPUs (AMD EPYC).", "BoltzTraP2, band interpolation and search for valleys (12 atoms, 8 bands, 456 irreducible k-points): 5 s on 4 vCPUs (AMD EPYC).", "Together these used 17 vCPU-minutes."]}}